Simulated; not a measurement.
{"formula": "LaBiCu2O2Se2", "space_group": "P4mm", "property": "point defect", "of": {"defect": "N on Se's site", "site": ["Se", "1a", 0, 0, 0.4843]}, "method": {"name": "r²SCAN supercell at one k-point, searched from several starting structures in PBEsol, corrected for its size, and set against HSE06's band edges", "program": "VASP 6.6.1, with our DFT code for the band edges and the permittivity, our DFT code for the search for higher spins, and pydefect 0.10.1 for the correction", "known_error": "Twenty-four acceptors' levels were 0.26 eV from measured ones on average, and mostly too deep; formation energies were 0.5 eV off for Schottky and Frenkel pairs, nearly all in halides, and a like calculation of neutral oxygen vacancies was 0.8 eV off."}, "notes": ["N₂ and O₂ are taken as no richer than at 1000 K and 1 bar, and all else is at 0 K.", "Only the nearest neighbours are listed, so longer bonds may be left out.", "The remaining notes are on the crystal's structure and ground state.", "r²SCAN binds monovalent Cu in oxides too weakly against divalent Cu and the metal, by about 0.1 eV for each Cu atom in our test against measurement. So it makes Cu₂O unstable against CuO and Cu, though the real one is stable.", "The ground state's two gaps alone don't show whether spin–orbit coupling has inverted the bands.", "r²SCAN puts Cu's and Ag's filled d levels too high, so such a compound's gap is typically 0.6 to 1.1 eV too narrow, and can close.", "With spin–orbit coupling a gap in r²SCAN is usually too narrow, unless the bands are inverted, so it needn't be nearer the real one than the gap without."], "caution": "Some of these results are doubtful; see the notes after them.", "structure": {"cell": {"a": 3.994, "c": 8.902}, "sites": [["La", "1a", 0, 0, 0], ["Bi", "1b", 0.5, 0.5, 0.2795], ["Cu", "2c", 0.5, 0, 0.6483], ["O", "2c", 0.5, 0, 0.1498], ["Se", "1a", 0, 0, 0.4843], ["Se", "1b", 0.5, 0.5, 0.8223]], "relaxed_in": "r²SCAN", "starting_structure": "a calculated one from the Open Quantum Materials Database"}, "values": {"host_band_gap_eV": 1.01, "stable_charges": null, "transition_levels": [{"charges": "+1/0", "above_valence_band_eV": null, "below_conduction_band_eV": null}, {"charges": "0/-1", "above_valence_band_eV": null, "below_conduction_band_eV": null}], "formation_energy_with_fermi_level_at_valence_band_top_eV": {"+1": null, "0": null, "-1": 4.03}, "formation_energy_with_fermi_level_in_mid_gap_eV": null, "growth_for_these_energies": {"favours_the_defect": "most", "chemical_potentials_from_elements_at_0_K_eV": {"N": -1.03, "Se": -0.54}, "in_equilibrium_with": ["the phases into which the crystal would decompose, in its place", "elemental Cu", "N₂ gas at 1000 K and 1 bar", "solid BiCuOSe from the Materials Project", "solid Bi₂O₂Se from the Materials Project"]}, "unpaired_electrons": {"+1": null, "0": 1, "-1": 0}}, "ground_state": {"method": "r²SCAN", "program": "our DFT code", "energy_above_hull_meV_per_atom": 8, "magnetic_order": "none"}, "notes_on_the_results": {"notes": ["Charges from +1 to −1 were calculated, in a supercell of 64 atoms whose images lie 11.3 Å apart. There, at one mean-value k-point, away from Γ, VASP relaxed ten defect structures with PBEsol, and then, with r²SCAN, the best at each charge that the defect held. A relaxation stops, often at its first step in the second functional, once it is predicted to gain under 4 meV more in the first or 8 meV in the second, and that gain is counted. One that runs out of steps may have up to 50 meV left. The size correction (after Kumagai and Oba) uses a static permittivity of 23 to 63 by axis, from our DFT code's perturbation theory with r²SCAN. That functional gives this crystal a direct gap of only 0.48 eV, so the permittivity is a rough one, from a coarse k-mesh that avoids the points of high symmetry. Of two sites it is on the one that is lowest at a charge of −1, by 0.19 eV in PBEsol. Its other charges were started only there, and on another site its levels may differ.", "Aligned by the mean electrostatic potential, HSE06's valence-band top lies 0.57 eV below r²SCAN's, and its conduction-band bottom 0.03 eV above r²SCAN's, whose gap is 0.41 eV with the supercell's settings. These values leave out spin–orbit coupling, which narrows the ground state's gap by 0.22 eV. Unless it is said below, a deep level stays put while those edges move, so its depth changes by that edge's shift.", "At a charge of −1, it has 3 Cu at 1.85 to 2.05 Å and 1 Bi at 2.21 Å, where Se had 4 Cu at 2.47 Å (of which 1 Cu is now 3.24 Å away), and lies 0.6 Å off the site, and one Cu atom has moved 1.4 Å towards the defect's site. At a charge of 0, with one unpaired electron and 67% of the atoms' spin on one N and two Cu, it has 4 Cu at 1.84 to 1.93 Å, where Se had 4 Cu at 2.47 Å, and lies 0.7 Å off the site, and 2 Cu atoms have moved 0.9 to 1.0 Å off their sites. At a charge of +1, it has 4 Cu at 1.85 to 1.96 Å, where Se had 4 Cu at 2.47 Å, and lies 0.8 Å off the site, and 2 Cu atoms have moved 0.7 to 0.8 Å off their sites.", "These energies put the crystal 8 meV per atom above its competing phases of other formulas, which is within the functional's error, so it is taken as level with them, which narrows the chemical potentials' range or fixes them.", "Where a closed shell's last filled and first empty orbitals lay close in energy and were at least partly localised, our DFT code relaxed it in r²SCAN both without spin and as a triplet. For the charge of +1, where they lay 0.15 eV apart, the triplet lies 0.44 eV higher than the closed shell once the spread carriers have moved with the band edges (0.14 eV lower before). So the spin at +1 is unsure in r²SCAN. No state with opposed spins and no net moment was sought.", "For the charge of +1 the higher spin is passed over only for how its spread carriers are counted. With the true, wider gap the defect might hold them otherwise than in r²SCAN, and that spin might then be the lower. So the energy at a charge of +1 turns on that, and isn't settled. That leaves the list of stable charges and the level (+1/0) unsettled.", "The following capture's numbers are only for information, and aren't settled, since the energy of one of its two charges isn't. At a charge of −1 the defect can capture a hole from the valence-band top, which frees 0.63 eV. Its luminescence isn't settled, since with the atoms held the charge of 0 didn't stay on the defect, so these numbers are only for information. The atoms then move, by 14.8 amu^½ Å in mass-weighted distance, and give 0.31 eV to phonons, so the emission peaks at 0.32 eV. Of that relaxation, 0.11 eV is the correction for the cell's size, mostly for the ions' polarisation beyond it. The motion and its forces are only those within the cell. By the forces that set off that motion, the phonons' mean energy is 11 meV, and so the Huang–Rhys factor is 27. That makes the band 0.14 eV wide at half its height in the cold, and 0.30 eV at 300 K. The two states' parabolas cross 0.08 eV up, which is the classical barrier to capture without light. Any error in HSE06's gap passes into these energies.", "This method gives each carrier all of its band edge's move from r²SCAN to HSE06, or none of it, though a carrier may really take a part. Carriers that several atoms near the defect share are given none, which may leave the calculated state too low at a charge of +1 and 0. So the energy at a charge of +1 or 0 turns on that, and isn't settled. That leaves the list of stable charges and the levels (+1/0) and (0/−1) unsettled.", "With two or more holes, this defect may have a lower structure than the search found, since the atoms around it can then bond or move in more ways than were tried. So the values that this is likeliest to change aren't given, and the others are for the structures that were found."]}, "run_times": {"this_property": ["Our DFT code, r²SCAN single point, 2 runs (8 atoms): 7 s (64 k-points) and 7 s (294 k-points) on 4 vCPUs (AMD EPYC).", "Our DFT code, HSE06 single point with band energies (8 atoms, 147 k-points, bands at 1 k-point): 56 s on 16 vCPUs (AMD EPYC).", "Our DFT code, r²SCAN single point with band energies (8 atoms, 128 k-points, bands at 4 k-points): 9 s on 4 vCPUs (AMD EPYC).", "Our DFT code, r²SCAN DFPT permittivity and Born charges with their ground state (8 atoms, 64 k-points): 4.7 min on 4 vCPUs (AMD EPYC).", "Our DFT code, r²SCAN DFPT Γ-point phonons with their ground state (8 atoms, 64 k-points): 21 min on 4 vCPUs (AMD EPYC).", "pydefect, finite-size charge corrections, 10 runs: 2 to 4 s each on 4 vCPUs (AMD EPYC), summing to 25 s.", "Our DFT code, r²SCAN relaxation of a supercell's atoms, to compare its spins, 2 runs (64 atoms, 1 k-point): 5.0 min (3 steps) and 18 min (spin-polarised, 6 steps) on 4 vCPUs (Intel Xeon).", "Its runs, timed or not, include those on the perfect crystal, and any on an element, but not those behind its hull of competing phases."]}}